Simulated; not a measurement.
{"formula": "MgTiPd2Ga2", "space_group": "P-3m1", "property": "plasma frequency and Fermi velocity", "method": {"name": "r²SCAN", "program": "The DFT code and BoltzTraP2 26.3.1", "known_error": "In our tests on 28 metals, its plasma frequencies missed the measured ones by 13% in the median and were mostly too high, most of all in the magnets Fe and FeSn, at 1.7 and 2.6 times the measured."}, "notes": ["BoltzTraP2 interpolated the bands from 606 irreducible k-points. The sums over the Fermi surface are at 300 K, without spin–orbit coupling. The plasma frequency is Drude's, unscreened. All electrons are taken to have one mean free path λ, which isn't calculated. Correlations that make electrons heavier are left out."], "values": {"plasma_frequency_eV": 4.73, "rms_fermi_velocity_1e5_m_per_s": 4.78, "resistivity_times_mean_free_path_1e-16_ohm_m2": 11.4, "lowest_plasma_frequency_eV": 4.48, "highest_plasma_frequency_eV": 5.2, "resistivity_times_mean_free_path_along_best_axis_1e-16_ohm_m2": 9.67, "resistivity_times_mean_free_path_along_worst_axis_1e-16_ohm_m2": 12.5}, "structure": {"cell": {"a": 4.342, "c": 5.853}, "sites": [["Mg", "1a", 0, 0, 0], ["Ti", "1b", 0, 0, 0.5], ["Pd", "2d", "1/3", "2/3", 0.2595], ["Ga", "2d", "1/3", "2/3", 0.7276]], "relaxed_in": "r²SCAN", "starting_structure": "a calculated one from the Alexandria database"}, "ground_state": {"method": "r²SCAN", "program": "dft", "energy_above_hull_meV_per_atom": 59, "magnetic_order": "none"}, "notes_on_the_results": {"notes": ["The plasma frequency is 4.48 eV in the ab plane and 5.20 along c, with a root mean square of 4.73. On their own k-mesh, these sums have 0.60 states per eV and atom at the Fermi level.", "The resistivity times λ is 12.5 × 10⁻¹⁶ Ω m² in the ab plane and 9.67 along c, with a harmonic mean of 11.4."]}, "run_times": {"this_property": ["r²SCAN single point with band energies, 4 runs (6 atoms, 486 k-points): from 11 s (bands at 98 k-points) to 21 s (bands at 320 k-points) on 4 vCPUs (AMD EPYC), summing to 64 s.", "r²SCAN single point with band energies (6 atoms, 486 k-points, bands at 606 k-points): 8 s on 16 vCPUs (AMD EPYC).", "BoltzTraP2, band interpolation and Boltzmann transport, 3 runs (6 atoms, 6 bands): from 7 s (98 irreducible k-points) to 9 s (606 irreducible k-points) on 4 vCPUs (AMD EPYC), summing to 24 s.", "Together these used 8.0 vCPU-minutes."]}}